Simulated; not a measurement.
{"material": "amorphous Co₅₉B₂₆Y₁₅", "nominal_atomic_percent": {"B": 26.0, "Co": 59.0, "Y": 15.0}, "how_its_cells_were_made": "The learned potential PET-OMat-S 1.0 cooled 4 melts of about 100 atoms (starting temperature 3000 to 3600 K) at 83 to 99 K/ps, with its pressure corrected to DFT's, to 45% of their starting temperature, and then to 300 K in a few ps. VASP, in r²SCAN at one k-point, with collinear spin from a ferromagnetic start, then relaxed each glass's atoms and volume at 0 K. So fast a quench leaves more disorder than a real glass has, and the composition may really crystallise or unmix.", "cell": "Number 3 of 4. One cell's values scatter about the glass's.", "atoms_in_the_cell": {"B": 26, "Co": 59, "Y": 15}, "structure": {"method": "A learned potential's quench, relaxed in r²SCAN by VASP.", "cubic_cell_side_angstrom": 10.659, "positions_angstrom": {"B": [[9.88, 10.64, 9.65], [10.38, 6.26, 3.45], [4.0, 9.37, 8.26], [6.62, 1.57, 8.76], [0.54, 4.93, 6.02], [2.55, 4.97, 2.72], [9.86, 0.24, 7.57], [4.5, 7.63, 8.09], [8.88, 7.88, 5.6], [5.59, 4.48, 4.16], [2.31, 8.96, 2.93], [5.31, 6.97, 6.58], [0.34, 10.64, 4.46], [6.09, 9.11, 4.81], [2.04, 4.1, 5.68], [7.1, 3.76, 3.46], [3.82, 2.13, 8.2], [9.93, 1.93, 7.08], [2.37, 1.17, 1.35], [4.76, 7.27, 2.8], [2.13, 1.83, 7.9], [7.51, 0.92, 4.94], [0.7, 7.82, 7.14], [7.19, 9.52, 0.57], [10.34, 9.79, 1.65], [3.54, 9.8, 5.46]], "Co": [[1.12, 0.65, 6.45], [9.42, 0.3, 3.11], [10.07, 8.61, 10.65], [4.7, 0.48, 9.08], [4.52, 1.77, 0.91], [10.53, 8.63, 3.52], [0.42, 1.41, 8.78], [5.16, 2.84, 9.49], [6.89, 5.75, 3.14], [5.26, 3.13, 2.59], [4.64, 6.04, 9.37], [4.5, 5.36, 2.47], [9.65, 6.96, 1.64], [8.12, 9.48, 4.52], [6.47, 7.15, 8.16], [8.56, 1.28, 8.95], [2.77, 5.96, 0.87], [2.78, 7.03, 3.05], [2.85, 3.27, 1.65], [8.83, 0.2, 0.67], [0.65, 5.91, 7.65], [5.46, 0.23, 5.24], [9.39, 0.66, 5.58], [4.84, 8.82, 6.49], [5.55, 1.86, 7.09], [6.06, 2.53, 4.83], [3.15, 2.66, 6.34], [2.33, 10.56, 8.79], [6.97, 7.55, 5.66], [0.71, 5.2, 1.82], [1.26, 10.57, 2.53], [3.54, 4.19, 4.36], [2.22, 9.15, 6.98], [6.9, 5.17, 9.43], [8.32, 2.29, 3.74], [2.71, 1.66, 10.1], [10.55, 6.82, 5.44], [7.91, 2.27, 6.49], [8.44, 8.9, 2.06], [3.66, 0.43, 6.91], [5.7, 8.96, 9.41], [0.85, 3.2, 6.99], [1.19, 5.14, 4.14], [10.36, 9.24, 6.05], [0.28, 6.14, 10.44], [1.83, 9.41, 4.69], [4.21, 8.92, 3.85], [8.17, 9.38, 9.55], [0.96, 10.48, 0.09], [6.51, 0.47, 10.41], [9.01, 4.69, 2.72], [5.13, 6.37, 4.66], [0.21, 9.45, 8.4], [8.94, 5.21, 0.36], [7.21, 3.38, 8.28], [4.77, 4.45, 0.38], [6.46, 8.11, 3.2], [1.21, 8.01, 1.45], [8.63, 7.14, 3.75]], "Y": [[3.84, 9.58, 0.94], [9.14, 7.16, 8.32], [7.25, 10.05, 7.17], [9.71, 3.92, 8.77], [3.31, 1.23, 3.87], [2.17, 7.7, 9.37], [8.42, 4.96, 5.57], [6.45, 0.31, 2.64], [0.05, 2.31, 0.98], [5.13, 4.49, 6.95], [7.35, 3.01, 0.75], [0.23, 2.65, 4.38], [2.73, 6.74, 5.88], [6.6, 6.98, 0.68], [2.36, 4.23, 9.3]]}}, "density": {"method": "The volume that VASP's r²SCAN gave after the learned potential's quench.", "known_error": "Against 31 measured amorphous metals it was 3% high on average, and its root-mean-square error in a change was 9%.", "g_per_cm3": 6.98}}